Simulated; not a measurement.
{"formula": "RbCr(SeO4)2", "space_group": "P-3", "property": "electric field gradients and quadrupole couplings", "method": {"name": "r²SCAN", "program": "dft", "known_error": "In our tests on 74 crystals, none a known magnet or with a U, 83 quadrupole couplings lay typically 10% from the measured ones, but small ones can be far off, and in four salts with nearly degenerate d orbitals Fe's Mössbauer splittings were mostly 1.6 to 3 times too large."}, "notes": ["The gradients are for atoms at rest. Vzz is the tensor's principal value of largest size. A coupling is the size of eQVzz/h, for the isotope's tabulated quadrupole moment Q (Stone, IAEA, INDC(NDS)-0833, 2021). A site's number counts its element's sites in the structure's order.", "The gradients are those of the magnetic state, whose order, uneven filling of the orbitals or slight distortion can give a site a gradient or an asymmetry that the structure's symmetry forbids. Where it makes a site's atoms differ, the largest is given. An NQR line leaves out the hyperfine field of that order, which would split it.", "The remaining notes are on the crystal's structure and ground state.", "r²SCAN can choose the wrong magnetic order, or give one to a crystal that really has none."], "caution": "The crystal's structure or ground state is in some doubt; see the notes after the results.", "structure": {"cell": {"a": 4.957, "c": 8.599}, "sites": [["Rb", "1a", 0, 0, 0], ["Cr", "1b", 0, 0, 0.5], ["Se", "2d", "1/3", "2/3", 0.3017], ["O", "2d", "1/3", "2/3", 0.1136], ["O", "6g", 0.0336, 0.3341, 0.3627]], "relaxed_in": "r²SCAN", "starting_structure": "a calculated one, made by putting other elements into a structure from the Materials Project or the Crystallography Open Database and relaxing it with the learned potential PET-OMat"}, "values": {"sites": {"Rb": {"Vzz_1e21_V_per_m2": 4.56, "asymmetry": 0.0, "Vzz_axis": "along c", "isotope": "87Rb", "quadrupole_coupling_size_MHz": 14.7, "highest_NQR_line_MHz": 7.35}, "Cr": {"Vzz_1e21_V_per_m2": -1.16, "asymmetry": 0.03, "isotope": "53Cr", "quadrupole_coupling_size_MHz": 4.23, "highest_NQR_line_MHz": 2.11}, "Se": {"Vzz_1e21_V_per_m2": -7.09, "asymmetry": 0.0}, "O1": {"Vzz_1e21_V_per_m2": 17.9, "asymmetry": 0.0, "isotope": "17O", "quadrupole_coupling_size_MHz": 11.1, "highest_NQR_line_MHz": 3.33}, "O2": {"Vzz_1e21_V_per_m2": 17.4, "asymmetry": 0.26, "isotope": "17O", "quadrupole_coupling_size_MHz": 10.8, "highest_NQR_line_MHz": 3.19}}}, "ground_state": {"method": "r²SCAN", "program": "dft", "energy_above_hull_meV_per_atom": 0, "magnetic_order": "antiferromagnetic"}, "notes_on_the_results": {"notes": ["The remaining notes are on the crystal's structure and ground state.", "Without a U, the gap in r²SCAN of a compound with moments on an open d shell can be several times too narrow."]}, "run_times": {"this_property": ["r²SCAN single point with electric field gradients (24 atoms, 144 k-points, spin-polarised): 26 s on 16 vCPUs (Intel Xeon)."]}}